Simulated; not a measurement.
{"material": "amorphous Ga₀.₉Si₀.₁O₁.₅₅ on SiGe", "family": "amorphous insulators on silicon, germanium and other cubic channels", "design": {"channel": "SiGe", "host": "Ga", "guest": "Si", "share": 0.1, "nitrogen": 0}, "what": "one periodic stack of amorphous Ga₀.₉Si₀.₁O₁.₅₅ and SiGe(001), with two interfaces", "formula": "Ga50Ge44O103Si50", "method": "A stack is periodic, with two abrupt interfaces on SiGe(001), and has no native oxide, interlayer, hydrogen or fixed charge. The insulator has just enough extra anions to take the electrons of the faces' cut bonds. The channel is an unstrained, ordered cell of eight atoms, and not a random alloy. The insulator was melted and quenched between the faces by the learned potential PET-MAD, with every mass set to 25 u, under restraints that keep the channel whole, its back bonds free of anions, the anions apart and the film unpolarised. Then r²SCAN relaxed it for up to about eight steps at one k-point, with the channel's inner planes held, and lined up the two sides by the potentials at their atoms. The insulator's edges are medians over 6 cells of the glass alone, which PET-MAD quenched and r²SCAN relaxed. They are from PBE0 with 1/ε∞ of exact exchange, in one snapshot of PET-MAD's zero-point and 300 K vibrations. The channel's edges are HSE06's at r²SCAN's lattice, with the valence edge raised as spin–orbit coupling raises r²SCAN's. The code is our DFT code, but for the channel's lattice and spin–orbit shift and the glass's ε∞, which are VASP's.", "check_against_measurements": {"summary": "This method failed its check, against internal photoemission from one group on 12 channels and photoemission from seven groups on silicon. Between channels, a change in the insulator's conduction edge over the channel's valence edge was 0.68 eV off (root mean square), where 0.5 was allowed and predicting no change gives 0.70. A change of insulator was 0.69 eV off for electrons, against 0.64, and 0.87 for holes, against 0.92. Without silica, both were about twice as far off as predicting no change. Against internal photoemission, the conduction edges of insulators other than silica lay 0.5 eV too low on silicon, on average, and 0.5 eV too high on germanium. Barriers for holes were 0.7 eV too high on average, and Al₂O₃'s and HfO₂'s on silicon 0.9 to 2.3 eV too high. Nine of the alloy channels weren't compared, SiGe among them. The channel's gap, which the barrier for electrons subtracts, is unchecked, as are the density, the permittivity and the bonds.", "properties": {}}, "caveats": ["The potential feels no long-range field, and it sets where the ions near the interface end up, and so the interface's dipole. Melting eight pairs again in r²SCAN moved their mean barriers by up to 0.7 eV, and the standard errors leave that out.", "A stack has a gap if r²SCAN gives it over 0.3 eV at its one k-point. The others are averaged in, and the mean is unsound if they are the majority.", "By our own rule, a cell is partly crystallised if its cations' strongest Bragg peak is over half a perfect crystal's. Glassy ones have 0.15 to 0.4 of it, and some lie between.", "The hybrid's gaps of these glasses can miss those of real films by about 2 eV either way. Silica's is 9.9 eV against a measured 8.9 (Afanas'ev and Stesmans, 2000)."], "this_stack": {"electron_barrier_ev": null, "hole_barrier_ev": null, "r2scan_gap_at_one_k_point_ev": 0.024}, "mean_of_all_stacks": {"electron_barrier_ev": null, "hole_barrier_ev": null, "percent_with_a_gap": 30.0}, "partly_crystallised": false, "strongest_bragg_peak_of_the_cations": 0.202, "mean_atom_of_the_channel_faces": {"bonds_to_insulator_anions": 2.062, "bonds_to_insulator_cations": 0.0, "bonds_along_the_face": 0.0, "share_with_under_four_bonds": 0.0}, "largest_force_left_ev_angstrom": 0.155, "quench_ps": 14.1, "structure_from_learned_potential": {"lattice_angstrom": [[11.106, 0.0, 0.0], [0.0, 11.106, 0.0], [0.0, 0.0, 33.321]], "sites_fractional": [["Si", 0.0281, 0.0186, 0.4186], ["Ge", 0.2431, 0.2253, 0.4218], ["Si", 0.02, 0.4953, 0.4304], ["Ge", 0.2355, 0.7085, 0.4261], ["Si", 0.5368, 0.0105, 0.4156], ["Ge", 0.7303, 0.2387, 0.4075], ["Si", 0.516, 0.5206, 0.4156], ["Ge", 0.7209, 0.7298, 0.4164], ["Si", 0.1227, 0.3704, 0.3807], ["Ge", 0.3825, 0.1146, 0.3778], ["Si", 0.1258, 0.8653, 0.3809], ["Ge", 0.3779, 0.6255, 0.375], ["Si", 0.6113, 0.3802, 0.3713], ["Ge", 0.889, 0.1224, 0.3744], ["Si", 0.6245, 0.8726, 0.3712], ["Ge", 0.8847, 0.6126, 0.3828], ["Si", 0.0067, 0.2533, 0.3342], ["Ge", 0.2468, 0.9933, 0.3362], ["Si", 0.0014, 0.7454, 0.3373], ["Ge", 0.2444, 0.4974, 0.3357], ["Si", 0.4957, 0.2457, 0.3332], ["Ge", 0.7531, 0.0015, 0.3328], ["Si", 0.4989, 0.7498, 0.3323], ["Ge", 0.7509, 0.5028, 0.3348], ["Si", 0.1223, 0.125, 0.2916], ["Ge", 0.3778, 0.375, 0.2916], ["Si", 0.1223, 0.625, 0.2916], ["Ge", 0.3778, 0.875, 0.2916], ["Si", 0.6223, 0.125, 0.2916], ["Ge", 0.8778, 0.375, 0.2916], ["Si", 0.6223, 0.625, 0.2916], ["Ge", 0.8778, 0.875, 0.2916], ["Si", 0.0027, 0.0, 0.25], ["Ge", 0.2472, 0.25, 0.25], ["Si", 0.0027, 0.5, 0.25], ["Ge", 0.2472, 0.75, 0.25], ["Si", 0.5027, 0.0, 0.25], ["Ge", 0.7472, 0.25, 0.25], ["Si", 0.5027, 0.5, 0.25], ["Ge", 0.7472, 0.75, 0.25], ["Si", 0.1223, 0.375, 0.2083], ["Ge", 0.3778, 0.125, 0.2083], ["Si", 0.1223, 0.875, 0.2083], ["Ge", 0.3778, 0.625, 0.2083], ["Si", 0.6223, 0.375, 0.2083], ["Ge", 0.8778, 0.125, 0.2083], ["Si", 0.6223, 0.875, 0.2083], ["Ge", 0.8778, 0.625, 0.2083], ["Si", 0.0027, 0.25, 0.1667], ["Ge", 0.2472, 0.0, 0.1667], ["Si", 0.0027, 0.75, 0.1667], ["Ge", 0.2472, 0.5, 0.1667], ["Si", 0.5027, 0.25, 0.1667], ["Ge", 0.7472, 0.0, 0.1667], ["Si", 0.5027, 0.75, 0.1667], ["Ge", 0.7472, 0.5, 0.1667], ["Si", 0.1223, 0.125, 0.125], ["Ge", 0.3778, 0.375, 0.125], ["Si", 0.1223, 0.625, 0.125], ["Ge", 0.3778, 0.875, 0.125], ["Si", 0.6223, 0.125, 0.125], ["Ge", 0.8778, 0.375, 0.125], ["Si", 0.6223, 0.625, 0.125], ["Ge", 0.8778, 0.875, 0.125], ["Si", 0.0077, 0.995, 0.0827], ["Ge", 0.2493, 0.251, 0.0815], ["Si", 0.0003, 0.5016, 0.0817], ["Ge", 0.2529, 0.7458, 0.0829], ["Si", 0.5017, 0.0009, 0.0827], ["Ge", 0.7577, 0.2436, 0.0838], ["Si", 0.5043, 0.4964, 0.0846], ["Ge", 0.7511, 0.7501, 0.0818], ["Si", 0.119, 0.3745, 0.0401], ["Ge", 0.3867, 0.1311, 0.0393], ["Si", 0.136, 0.8766, 0.042], ["Ge", 0.3831, 0.6171, 0.0422], ["Si", 0.6322, 0.3749, 0.0462], ["Ge", 0.8886, 0.1206, 0.0406], ["Si", 0.6207, 0.8741, 0.0417], ["Ge", 0.8834, 0.6303, 0.0378], ["Si", 0.0298, 0.2242, 0.9985], ["Ge", 0.2443, 0.0151, 0.9973], ["Si", 0.0034, 0.7025, 0.9819], ["Ge", 0.2257, 0.5258, 0.9998], ["Si", 0.5436, 0.2384, 0.0032], ["Ge", 0.7393, 0.0118, 0.0001], ["Si", 0.5184, 0.7289, 0.0023], ["Ge", 0.7279, 0.5186, 0.0015], ["O", 0.9525, 0.964, 0.4544], ["O", 0.3426, 0.6368, 0.8076], ["O", 0.3045, 0.467, 0.5242], ["O", 0.512, 0.3255, 0.9663], ["Si", 0.7264, 0.6057, 0.7318], ["Ga", 0.525, 0.0483, 0.5596], ["O", 0.2362, 0.5113, 0.6062], ["O", 0.3256, 0.2312, 0.9189], ["O", 0.8184, 0.2235, 0.5242], ["O", 0.7898, 0.4575, 0.5465], ["O", 0.7534, 0.3072, 0.4542], ["O", 0.1269, 0.1158, 0.4334], ["Si", 0.9649, 0.4671, 0.7497], ["Ga", 0.5466, 0.6442, 0.783], ["O", 0.2341, 0.495, 0.9475], ["Si", 0.5768, 0.3733, 0.8302], ["Ga", 0.3273, 0.2937, 0.788], ["O", 0.9831, 0.8412, 0.9697], ["O", 0.4532, 0.4678, 0.6638], ["O", 0.0377, 0.1797, 0.6564], ["O", 0.6177, 0.614, 0.4317], ["O", 0.6127, 0.9558, 0.6618], ["Ga", 0.6685, 0.2365, 0.4944], ["O", 0.7142, 0.6883, 0.7727], ["Ga", 0.4755, 0.4882, 0.7177], ["O", 0.5577, 0.3793, 0.5911], ["O", 0.4159, 0.8994, 0.8871], ["O", 0.1374, 0.6687, 0.9994], ["O", 0.6687, 0.064, 0.5897], ["Ga", 0.7595, 0.9942, 0.6305], ["O", 0.4402, 0.911, 0.7045], ["O", 0.3527, 0.1193, 0.7822], ["O", 0.3363, 0.7657, 0.6533], ["O", 0.7136, 0.5543, 0.6207], ["O", 0.3409, 0.7114, 0.5674], ["Ga", 0.3175, 0.3991, 0.6385], ["Ga", 0.6294, 0.9205, 0.4952], ["O", 0.0917, 0.5428, 0.7401], ["O", 0.6242, 0.6373, 0.9897], ["O", 0.0865, 0.3003, 0.8717], ["O", 0.6632, 0.9059, 0.7398], ["O", 0.0883, 0.5707, 0.8648], ["Ga", 0.6142, 0.4627, 0.5483], ["Ga", 0.3423, 0.7955, 0.9249], ["Ga", 0.3861, 0.5295, 0.8489], ["O", 0.4462, 0.7834, 0.9659], ["O", 0.7761, 0.9718, 0.9499], ["Ga", 0.4886, 0.2733, 0.9161], ["Ga", 0.3596, 0.7649, 0.7091], ["O", 0.5148, 0.9308, 0.4549], ["O", 0.5372, 0.5137, 0.8194], ["O", 0.8478, 0.6301, 0.8696], ["O", 0.9922, 0.7793, 0.5158], ["Si", 0.0333, 0.7079, 0.5542], ["O", 0.8057, 0.0855, 0.6765], ["O", 0.0278, 0.3736, 0.5565], ["O", 0.8074, 0.2196, 0.7509], ["O", 0.7418, 0.803, 0.4645], ["O", 0.6455, 0.0685, 0.8076], ["Ga", 0.3981, 0.3675, 0.4908], ["Ga", 0.2492, 0.019, 0.8129], ["O", 0.9695, 0.2796, 0.9592], ["O", 0.9918, 0.3435, 0.7226], ["Ga", 0.9612, 0.2479, 0.9061], ["O", 0.7823, 0.9383, 0.5231], ["Si", 0.5772, 0.9686, 0.709], ["O", 0.9866, 0.6084, 0.9434], ["O", 0.964, 0.8671, 0.878], ["O", 0.9586, 0.4247, 0.7957], ["Ga", 0.2363, 0.6882, 0.6142], ["Ga", 0.0025, 0.433, 0.8483], ["O", 0.9659, 0.8077, 0.7261], ["Ga", 0.9924, 0.2071, 0.7653], ["O", 0.7114, 0.3273, 0.8288], ["O", 0.9208, 0.432, 0.6388], ["O", 0.1616, 0.2802, 0.77], ["O", 0.0872, 0.9884, 0.8086], ["O", 0.3261, 0.2434, 0.6252], ["O", 0.4002, 0.1533, 0.5542], ["O", 0.5694, 0.1135, 0.7236], ["O", 0.5604, 0.7682, 0.6161], ["O", 0.5014, 0.2869, 0.7978], ["O", 0.3011, 0.3822, 0.8372], ["O", 0.9707, 0.434, 0.4707], ["Ga", 0.7622, 0.1908, 0.8034], ["O", 0.6915, 0.6771, 0.6925], ["Ga", 0.793, 0.081, 0.551], ["Ga", 0.6121, 0.4217, 0.6387], ["Ga", 0.0789, 0.6996, 0.7124], ["O", 0.2933, 0.9728, 0.9485], ["O", 0.8977, 0.0494, 0.5936], ["Ga", 0.4212, 0.7896, 0.8447], ["O", 0.4077, 0.0115, 0.6113], ["O", 0.6346, 0.1319, 0.99], ["O", 0.631, 0.1196, 0.4265], ["O", 0.6225, 0.5033, 0.7433], ["O", 0.1854, 0.392, 0.6754], ["Ga", 0.9914, 0.897, 0.7705], ["Ga", 0.2158, 0.7322, 0.7934], ["O", 0.8582, 0.5439, 0.7311], ["O", 0.0904, 0.6872, 0.6581], ["O", 0.3517, 0.4029, 0.7441], ["O", 0.306, 0.8654, 0.8115], ["Ga", 0.146, 0.5983, 0.9167], ["O", 0.5244, 0.1136, 0.9041], ["Ga", 0.6433, 0.9948, 0.8871], ["O", 0.0542, 0.7449, 0.8046], ["O", 0.947, 0.0837, 0.8968], ["Ga", 0.7179, 0.2049, 0.7046], ["O", 0.1878, 0.0884, 0.5854], ["O", 0.2977, 0.7295, 0.4742], ["Ga", 0.8512, 0.5337, 0.9136], ["O", 0.8206, 0.8296, 0.6331], ["O", 0.9316, 0.6516, 0.5839], ["Ga", 0.9886, 0.7976, 0.6323], ["O", 0.2181, 0.7602, 0.7374], ["O", 0.4523, 0.6513, 0.7341], ["Ga", 0.2941, 0.6383, 0.5187], ["Ga", 0.8602, 0.5041, 0.5951], ["Ga", 0.1668, 0.4537, 0.5568], ["O", 0.1311, 0.6099, 0.538], ["O", 0.5556, 0.3502, 0.5095], ["Ga", 0.2437, 0.2657, 0.8735], ["Ga", 0.5198, 0.1257, 0.7786], ["Ga", 0.7024, 0.7099, 0.6396], ["O", 0.1893, 0.7533, 0.9167], ["O", 0.405, 0.6612, 0.8823], ["Ga", 0.9079, 0.3677, 0.5175], ["O", 0.6596, 0.3346, 0.6811], ["O", 0.1212, 0.5979, 0.4389], ["O", 0.008, 0.0576, 0.7399], ["O", 0.7595, 0.4726, 0.9528], ["O", 0.8549, 0.9132, 0.8049], ["Ga", 0.0276, 0.3419, 0.6623], ["O", 0.428, 0.468, 0.4486], ["O", 0.2657, 0.1016, 0.8601], ["Ga", 0.7024, 0.8595, 0.79], ["O", 0.5569, 0.6096, 0.5348], ["O", 0.5578, 0.7908, 0.813], ["O", 0.8888, 0.3894, 0.8869], ["Ga", 0.5087, 0.7357, 0.5635], ["O", 0.6154, 0.0909, 0.5121], ["Ga", 0.4605, 0.8851, 0.6407], ["Ga", 0.9797, 0.7143, 0.854], ["Ga", 0.3629, 0.056, 0.9052], ["Si", 0.3243, 0.1299, 0.5948], ["Ga", 0.0512, 0.0739, 0.6115], ["Ga", 0.189, 0.397, 0.7296], ["Ga", 0.9548, 0.0111, 0.8441], ["Ga", 0.8833, 0.8617, 0.4886], ["O", 0.517, 0.3771, 0.8751], ["O", 0.9222, 0.1643, 0.8173], ["O", 0.1077, 0.7875, 0.589], ["O", 0.0369, 0.9494, 0.6514], ["O", 0.1278, 0.1226, 0.9858], ["O", 0.2981, 0.2548, 0.47], ["Ga", 0.9675, 0.0549, 0.6876], ["O", 0.5334, 0.8854, 0.5402], ["Ga", 0.9223, 0.9323, 0.9274]]}, "structure_after_r2scan": {"lattice_angstrom": [[11.106, 0.0, 0.0], [0.0, 11.106, 0.0], [0.0, 0.0, 33.321]], "sites_fractional": [["Si", 0.0257, 0.0117, 0.4172], ["Ge", 0.2354, 0.2222, 0.4189], ["Si", 0.0147, 0.498, 0.4255], ["Ge", 0.2297, 0.7106, 0.4214], ["Si", 0.5354, 0.0116, 0.414], ["Ge", 0.734, 0.2376, 0.4099], ["Si", 0.5129, 0.5199, 0.413], ["Ge", 0.7172, 0.7302, 0.4151], ["Si", 0.1203, 0.3695, 0.3789], ["Ge", 0.3807, 0.1165, 0.3769], ["Si", 0.125, 0.8654, 0.3783], ["Ge", 0.3755, 0.6262, 0.3728], ["Si", 0.6155, 0.3765, 0.3724], ["Ge", 0.8866, 0.1206, 0.3749], ["Si", 0.6241, 0.8734, 0.3702], ["Ge", 0.8804, 0.6167, 0.3812], ["Si", 0.0039, 0.251, 0.3338], ["Ge", 0.2473, 0.9938, 0.335], ["Si", 0.9995, 0.7454, 0.336], ["Ge", 0.2433, 0.4955, 0.3345], ["Si", 0.4974, 0.2463, 0.3333], ["Ge", 0.7524, 0.0013, 0.3324], ["Si", 0.4985, 0.7506, 0.3317], ["Ge", 0.7494, 0.5015, 0.3345], ["Si", 0.1223, 0.125, 0.2916], ["Ge", 0.3778, 0.375, 0.2916], ["Si", 0.1223, 0.625, 0.2916], ["Ge", 0.3778, 0.875, 0.2916], ["Si", 0.6223, 0.125, 0.2916], ["Ge", 0.8778, 0.375, 0.2916], ["Si", 0.6223, 0.625, 0.2916], ["Ge", 0.8778, 0.875, 0.2916], ["Si", 0.0027, 0.0, 0.25], ["Ge", 0.2472, 0.25, 0.25], ["Si", 0.0027, 0.5, 0.25], ["Ge", 0.2472, 0.75, 0.25], ["Si", 0.5027, 0.0, 0.25], ["Ge", 0.7472, 0.25, 0.25], ["Si", 0.5027, 0.5, 0.25], ["Ge", 0.7472, 0.75, 0.25], ["Si", 0.1223, 0.375, 0.2083], ["Ge", 0.3778, 0.125, 0.2083], ["Si", 0.1223, 0.875, 0.2083], ["Ge", 0.3778, 0.625, 0.2083], ["Si", 0.6223, 0.375, 0.2083], ["Ge", 0.8778, 0.125, 0.2083], ["Si", 0.6223, 0.875, 0.2083], ["Ge", 0.8778, 0.625, 0.2083], ["Si", 0.0027, 0.25, 0.1667], ["Ge", 0.2472, 0.0, 0.1667], ["Si", 0.0027, 0.75, 0.1667], ["Ge", 0.2472, 0.5, 0.1667], ["Si", 0.5027, 0.25, 0.1667], ["Ge", 0.7472, 0.0, 0.1667], ["Si", 0.5027, 0.75, 0.1667], ["Ge", 0.7472, 0.5, 0.1667], ["Si", 0.1223, 0.125, 0.125], ["Ge", 0.3778, 0.375, 0.125], ["Si", 0.1223, 0.625, 0.125], ["Ge", 0.3778, 0.875, 0.125], ["Si", 0.6223, 0.125, 0.125], ["Ge", 0.8778, 0.375, 0.125], ["Si", 0.6223, 0.625, 0.125], ["Ge", 0.8778, 0.875, 0.125], ["Si", 0.0004, 0.0007, 0.0832], ["Ge", 0.2454, 0.2546, 0.0821], ["Si", 0.9967, 0.5044, 0.0817], ["Ge", 0.2485, 0.7478, 0.0831], ["Si", 0.4966, 0.005, 0.083], ["Ge", 0.7516, 0.2491, 0.0837], ["Si", 0.499, 0.5001, 0.0848], ["Ge", 0.7466, 0.7545, 0.0817], ["Si", 0.1144, 0.3774, 0.0401], ["Ge", 0.3807, 0.1356, 0.0394], ["Si", 0.1279, 0.8806, 0.044], ["Ge", 0.3761, 0.6191, 0.0417], ["Si", 0.6239, 0.3787, 0.0457], ["Ge", 0.8798, 0.1249, 0.0401], ["Si", 0.6117, 0.8769, 0.0419], ["Ge", 0.8759, 0.6315, 0.0376], ["Si", 0.0199, 0.2312, 0.9992], ["Ge", 0.2295, 0.024, 0.0007], ["Si", 0.9929, 0.6983, 0.981], ["Ge", 0.2193, 0.5258, 0.9991], ["Si", 0.5343, 0.2435, 0.0029], ["Ge", 0.7258, 0.0163, 0.0014], ["Si", 0.5078, 0.7343, 0.0025], ["Ge", 0.7145, 0.5256, 0.0022], ["O", 0.9586, 0.9484, 0.4535], ["O", 0.3193, 0.6242, 0.7988], ["O", 0.2923, 0.461, 0.5178], ["O", 0.4962, 0.3283, 0.9658], ["Si", 0.6868, 0.577, 0.7281], ["Ga", 0.5081, 0.0347, 0.5592], ["O", 0.22, 0.4883, 0.6007], ["O", 0.3059, 0.2327, 0.9176], ["O", 0.8008, 0.2125, 0.5275], ["O", 0.7775, 0.4452, 0.5417], ["O", 0.761, 0.2938, 0.4588], ["O", 0.1222, 0.112, 0.4312], ["Si", 0.9329, 0.4571, 0.7499], ["Ga", 0.4986, 0.6467, 0.7818], ["O", 0.2266, 0.494, 0.9466], ["Si", 0.5457, 0.3608, 0.8257], ["Ga", 0.2953, 0.2785, 0.7853], ["O", 0.9676, 0.8373, 0.9688], ["O", 0.4284, 0.4332, 0.6608], ["O", 0.0156, 0.1459, 0.6626], ["O", 0.614, 0.6137, 0.429], ["O", 0.5923, 0.9261, 0.6615], ["Ga", 0.6579, 0.222, 0.4955], ["O", 0.6589, 0.6452, 0.7699], ["Ga", 0.4448, 0.4659, 0.7147], ["O", 0.5353, 0.3737, 0.5857], ["O", 0.3908, 0.8987, 0.89], ["O", 0.13, 0.6667, 0.9957], ["O", 0.6524, 0.043, 0.5898], ["Ga", 0.7405, 0.9675, 0.6308], ["O", 0.4118, 0.8839, 0.7], ["O", 0.3203, 0.1027, 0.7799], ["O", 0.3121, 0.7354, 0.6485], ["O", 0.701, 0.5253, 0.6215], ["O", 0.3306, 0.6957, 0.5602], ["Ga", 0.2874, 0.3743, 0.6366], ["Ga", 0.6185, 0.9192, 0.4936], ["O", 0.0611, 0.5316, 0.7413], ["O", 0.6157, 0.6471, 0.9882], ["O", 0.0622, 0.3036, 0.8711], ["O", 0.6202, 0.877, 0.7427], ["O", 0.0869, 0.568, 0.8636], ["Ga", 0.6043, 0.4532, 0.5442], ["Ga", 0.3098, 0.8201, 0.9326], ["Ga", 0.3531, 0.5194, 0.8418], ["O", 0.4309, 0.7874, 0.9662], ["O", 0.7549, 0.9715, 0.9496], ["Ga", 0.4689, 0.2757, 0.9162], ["Ga", 0.3263, 0.7393, 0.7043], ["O", 0.5097, 0.9271, 0.4519], ["O", 0.5012, 0.4957, 0.8119], ["O", 0.859, 0.5914, 0.8646], ["O", 0.9723, 0.7769, 0.5207], ["Si", 0.017, 0.6871, 0.5538], ["O", 0.7872, 0.0421, 0.6797], ["O", 0.0219, 0.3491, 0.5437], ["O", 0.7788, 0.1998, 0.7486], ["O", 0.7364, 0.8013, 0.4633], ["O", 0.6134, 0.0545, 0.8044], ["Ga", 0.392, 0.3645, 0.4859], ["Ga", 0.2221, 0.0091, 0.8149], ["O", 0.9591, 0.2842, 0.9593], ["O", 0.9598, 0.3337, 0.7221], ["Ga", 0.9466, 0.2434, 0.9069], ["O", 0.7721, 0.9461, 0.5191], ["Si", 0.5485, 0.9409, 0.7079], ["O", 0.9744, 0.6064, 0.9415], ["O", 0.9315, 0.8548, 0.8783], ["O", 0.9293, 0.4133, 0.7958], ["Ga", 0.2352, 0.6608, 0.6051], ["Ga", 0.9643, 0.4436, 0.8492], ["O", 0.941, 0.8176, 0.7268], ["Ga", 0.9659, 0.1973, 0.765], ["O", 0.6814, 0.3175, 0.8234], ["O", 0.9101, 0.3696, 0.6248], ["O", 0.1307, 0.267, 0.7678], ["O", 0.06, 0.9793, 0.8134], ["O", 0.2984, 0.2172, 0.6256], ["O", 0.3769, 0.1321, 0.5552], ["O", 0.542, 0.0877, 0.7208], ["O", 0.5396, 0.7432, 0.613], ["O", 0.471, 0.2694, 0.7941], ["O", 0.2739, 0.3713, 0.8331], ["O", 0.9587, 0.4378, 0.4648], ["Ga", 0.734, 0.1789, 0.8013], ["O", 0.6656, 0.6649, 0.6908], ["Ga", 0.7839, 0.0722, 0.5548], ["Ga", 0.5886, 0.3924, 0.6354], ["Ga", 0.0373, 0.6901, 0.7147], ["O", 0.2725, 0.9812, 0.9502], ["O", 0.8813, 0.0271, 0.5966], ["Ga", 0.3955, 0.7865, 0.8497], ["O", 0.3892, 0.9868, 0.6109], ["O", 0.6262, 0.1382, 0.9885], ["O", 0.6286, 0.1205, 0.4271], ["O", 0.6039, 0.4544, 0.7257], ["O", 0.1547, 0.3735, 0.6735], ["Ga", 0.9622, 0.8918, 0.7746], ["Ga", 0.1945, 0.7269, 0.7905], ["O", 0.8291, 0.5363, 0.7309], ["O", 0.0282, 0.6486, 0.6633], ["O", 0.3188, 0.3877, 0.7417], ["O", 0.2797, 0.8548, 0.8138], ["Ga", 0.1448, 0.5989, 0.9154], ["O", 0.5067, 0.1121, 0.9086], ["Ga", 0.6365, 0.0014, 0.8975], ["O", 0.0328, 0.7402, 0.8033], ["O", 0.933, 0.0768, 0.8986], ["Ga", 0.6993, 0.1735, 0.7012], ["O", 0.1657, 0.0568, 0.5876], ["O", 0.2886, 0.7308, 0.4702], ["Ga", 0.8418, 0.5206, 0.9156], ["O", 0.798, 0.8028, 0.6288], ["O", 0.9173, 0.6232, 0.5822], ["Ga", 0.9653, 0.7654, 0.632], ["O", 0.1883, 0.748, 0.7343], ["O", 0.4253, 0.6293, 0.7284], ["Ga", 0.2751, 0.6292, 0.5115], ["Ga", 0.8414, 0.4774, 0.5926], ["Ga", 0.1531, 0.4364, 0.5489], ["O", 0.1152, 0.5972, 0.5331], ["O", 0.5479, 0.3441, 0.5043], ["Ga", 0.2182, 0.2654, 0.8729], ["Ga", 0.4865, 0.1115, 0.7742], ["Ga", 0.6807, 0.6835, 0.6378], ["O", 0.1716, 0.7582, 0.9153], ["O", 0.3701, 0.643, 0.8768], ["Ga", 0.8901, 0.3553, 0.5095], ["O", 0.6544, 0.2721, 0.6633], ["O", 0.1184, 0.5981, 0.4348], ["O", 0.9857, 0.0444, 0.7436], ["O", 0.7397, 0.4749, 0.9532], ["O", 0.8218, 0.9097, 0.8068], ["Ga", 0.9992, 0.3099, 0.6628], ["O", 0.4202, 0.4708, 0.4454], ["O", 0.2477, 0.1005, 0.8597], ["Ga", 0.6584, 0.8852, 0.7954], ["O", 0.559, 0.6028, 0.5302], ["O", 0.5274, 0.7883, 0.815], ["O", 0.8599, 0.3748, 0.8882], ["Ga", 0.499, 0.7229, 0.5586], ["O", 0.5874, 0.0837, 0.5111], ["Ga", 0.4416, 0.8582, 0.639], ["Ga", 0.9753, 0.7076, 0.8552], ["Ga", 0.3444, 0.0607, 0.9055], ["Si", 0.3016, 0.1029, 0.5955], ["Ga", 0.0332, 0.0488, 0.6166], ["Ga", 0.1555, 0.3875, 0.728], ["Ga", 0.9244, 0.0068, 0.8461], ["Ga", 0.8756, 0.8598, 0.4886], ["O", 0.4923, 0.3641, 0.8712], ["O", 0.8918, 0.1548, 0.8168], ["O", 0.095, 0.7528, 0.5911], ["O", 0.0189, 0.915, 0.6523], ["O", 0.1176, 0.13, 0.9856], ["O", 0.2964, 0.2478, 0.4664], ["Ga", 0.9477, 0.0064, 0.6924], ["O", 0.523, 0.8742, 0.5379], ["Ga", 0.9037, 0.9268, 0.928]]}, "definitions": "The barrier for holes is the channel's valence edge less the insulator's, and that for electrons is the insulator's conduction edge less the channel's. By our own rule, the glass's valence edge passes over one filled level for every 20 anions, which in oxides usually puts it 0.2 to 0.7 eV under the highest, and with nitrogen can put it further. Its conduction edge passes over up to as many empty levels that are spread over fewer than ten atoms.", "notes_on_the_results": {"why_null": "Most of this design's stacks have no gap, so charge can cross their interfaces and pin the line-up. The mean barriers are left null, as are those of each stack with no gap."}, "run_times": ["r²SCAN and HSE06 on the channel's crystal in our DFT code (8 atoms): 40 s on 16 vCPUs (AMD EPYC).", "melt, quench and vibrations of the glass with PET-MAD, 6 runs (125 atoms): 2,671 to 3,158 s each on 4 vCPUs (AMD EPYC).", "r²SCAN relaxation of the glass in our DFT code, 6 runs (125 atoms): 157 to 601 s each on 16 vCPUs (AMD EPYC, Intel Xeon).", "levels of the glass in our DFT code, once with HSE06 and twice with dielectric-dependent PBE0, 6 runs (125 atoms): 372 to 672 s each on 16 vCPUs (AMD EPYC).", "melt and quench of the insulator on the channel with PET-MAD, 10 runs (247 atoms): 687 to 1,580 s each on 16 vCPUs (AMD EPYC, Intel Xeon).", "r²SCAN relaxation of the stack in our DFT code, 10 runs (247 atoms): 205 to 634 s each on 16 vCPUs (AMD EPYC, Intel Xeon)."]}